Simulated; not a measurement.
{"material": "Pm-3m ScAl₃(111) on C2/m NbTe₂(20-1)", "family": "joints between two conductors", "design": {"substrate": "NbTe2", "film": "ScAl3", "fit": 1}, "method": "One abrupt interface between two stoichiometric slabs in vacuum, at 0 K, with the film strained to the substrate. Indices are on the axes of each space group's standard setting. Each crystal was relaxed beforehand in r²SCAN+rVV10 in VASP. The learned potential PET-MAD ranked its faces and endings, and with D3 chose the arrangement, and but for magnetic metals and some other magnets set the film's thinning and inner displacements and each slab's far face, which DFT holds as they are. r²SCAN+rVV10 in our DFT code (PAW, 480 eV, dipole correction) relaxed up to 6 Å on each side of the interface, and the same atoms of each slab alone, for up to three pairs of endings. The values are those of the pair with the highest work of separation less the cost of its two cuts, which is the potential's less what the bare slabs gain in DFT.", "check_against_measurements": {"summary": "The works were compared with published values for 30 pairs. The 6 pairs of solid elements, whose values rest on estimated surface energies, were 0.27 J/m² off (root mean square), but the 24 of a metal on a carbide, nitride or boride, mostly measured as liquid drops and then raised by 28% (the median by which the solid metals' calculated surface energies exceed their liquids' measured surface tensions), were 1.3 J/m² too high on average, and their differences hardly beat predicting none (1.15 against 1.26 J/m²). The work functions of 41 faces, nearly all of elements, were 0.31 eV off, and 0.11 eV too low on average. Works between other compounds, and the distance, are unchecked. About a fifth of the library was added after this comparison: most of its magnets, ordered alloys and semimetals, every crystal of over 24 atoms, and those with Pr, Nd or a noble gas.", "properties": {"work of separation": {"bar": "missed, with an error in a change of 1.18 J/m², against a bar of 0.45 and 1.44 for predicting no change", "least_change_taken_as_resolved": "1.45 J/m²"}, "contact potential": {"bar": "missed, with an error in a change of 0.41 eV, against a bar of 0.30 and 0.82 for predicting no change", "least_change_taken_as_resolved": "0.45 eV"}}}, "warnings": ["Nothing tests how far the two crystals would react in time, or whether this interface could be grown. Other faces, endings or oxygen contents can give very different values."], "substrate": {"formula": "NbTe2", "space_group": "C2/m", "lattice_lengths_A": [14.805, 3.678, 9.427], "face": "(20-1)", "cells_in_the_ending": 1, "outer_planes_before_relaxing": "Te₂, Te at 0.6 Å, Nb₃ at 2.0 Å", "on_the_relaxed_bare_face": "each element's outermost atom lies at a depth of 0.0 Å for Te and 1.9 Å for Nb", "bare_work_function_eV": 5.04}, "film": {"formula": "ScAl3", "space_group": "Pm-3m", "lattice_lengths_A": [4.079, 4.079, 4.079], "face": "(111)", "cells_in_the_ending": 1, "outer_planes_before_relaxing": "ScAl₃, ScAl₃ at 2.4 Å", "on_the_relaxed_bare_face": "each element's outermost atom lies at a depth of 0.0 Å for Al and 0.2 Å for Sc", "note": "The lattice lengths are the unstrained crystal's, and the bare levels the strained film's.", "bare_work_function_eV": 4.43}, "fit": "4 cells of ScAl₃(111) on 3 of NbTe₂(20-1), with [1-10] along [010], in 107.4 Å² and 134 atoms; the film is strained by −2.6% and −4.4% in the plane and +1.5% along its normal", "values": {"work_of_separation_J_per_m2": 0.86, "shortest_distance_across_A": 2.77, "contact_potential_eV": -0.61}, "standard_errors": {}, "definitions": {"work_of_separation_J_per_m2": "The energy to part the interface into two relaxed slabs, with the film still strained.", "shortest_distance_across_A": "The shortest distance between an atom of the substrate and one of the film.", "contact_potential_eV": "The film's work function less the substrate's, on the bare faces that join."}, "search": ["the learned potential PET-MAD, with D3's dispersion, relaxed 32 placings, and has a work of separation of 1.16 J/m² for this one", "NbTe₂ ends, before relaxing and in one cell of its face, in Te₂, Te at 0.6 Å, Nb₃ at 2.0 Å", "ScAl₃ ends, before relaxing and in one cell of its face, in ScAl₃, ScAl₃ at 2.4 Å"], "other_endings": [], "bonding": "shortest distance across 2.77 Å (Al–Te, the film's atom first); contacts within 1.17 times their covalent radii and 0.7 Å of both atoms' shortest: Al–Te 4.7 per nm² at 2.77–3.01 Å, Sc–Te 4.7 per nm² at 3.00–3.27 Å", "structure": {"cell_A": [[-11.035, 0.0, 0.0], [-5.517, -9.736, 0.0], [0.0, 0.0, 36.0]], "symbols": "Te Te Te Nb Nb Nb Te Te Te Te Te Te Nb Nb Nb Te Te Te Te Te Te Nb Nb Nb Te Te Te Te Te Te Nb Nb Nb Te Te Te Te Te Te Nb Nb Nb Te Te Te Te Te Te Nb Nb Nb Te Te Te Sc Al Al Al Sc Al Al Al Sc Al Al Al Sc Al Al Al Sc Al Al Al Sc Al Al Al Sc Al Al Al Sc Al Al Al Sc Al Al Al Sc Al Al Al Sc Al Al Al Sc Al Al Al Sc Al Al Al Sc Al Al Al Sc Al Al Al Sc Al Al Al Sc Al Al Al Sc Al Al Al Sc Al Al Al Sc Al Al Al", "substrate_atoms": 54, "positions_from_the_learned_potential_A": [[-9.2, -1.14, 6.55], [-11.04, -4.24, 6.59], [-9.2, -7.59, 7.08], [-11.03, -0.47, 8.47], [-9.2, -3.24, 8.51], [-11.04, -6.01, 8.59], [-11.04, -8.62, 9.94], [-11.04, -2.27, 10.43], [-9.2, -5.33, 10.49], [-9.26, -7.61, 13.35], [-9.22, -0.99, 13.32], [-11.11, -4.35, 13.79], [-11.27, -6.9, 15.18], [-13.04, -9.66, 15.33], [-9.38, -2.77, 15.28], [-9.21, -5.4, 16.57], [-11.03, -8.71, 17.13], [-11.06, -2.04, 17.3], [-5.52, -1.14, 6.55], [-7.36, -4.24, 6.59], [-5.52, -7.59, 7.08], [-7.35, -0.47, 8.47], [-5.52, -3.24, 8.51], [-7.36, -6.01, 8.59], [-7.36, -8.62, 9.94], [-7.36, -2.27, 10.43], [-5.52, -5.33, 10.49], [-5.44, -7.67, 13.23], [-5.52, -0.91, 13.41], [-7.34, -4.23, 13.82], [-7.25, -6.88, 15.06], [-3.54, -0.03, 15.24], [-5.34, -2.75, 15.3], [-5.52, -5.35, 16.65], [-7.33, -8.57, 17.08], [-7.38, -2.19, 17.11], [-1.84, -1.14, 6.55], [-3.68, -4.24, 6.59], [-12.88, -7.59, 7.08], [-3.68, -0.47, 8.47], [-1.85, -3.24, 8.51], [-3.68, -6.01, 8.59], [-14.72, -8.62, 9.94], [-3.68, -2.27, 10.43], [-12.88, -5.33, 10.49], [-12.92, -7.72, 13.22], [-1.82, -1.0, 13.32], [-3.64, -4.34, 13.81], [-14.63, -6.92, 15.19], [-11.04, -0.01, 15.24], [-1.84, -2.76, 15.36], [-12.91, -5.33, 16.86], [-14.76, -8.65, 17.24], [-3.65, -2.02, 17.3], [-10.17, -1.53, 29.32], [-11.55, -8.84, 29.44], [-14.29, -8.84, 29.45], [-7.41, -1.51, 29.43], [-7.41, -3.14, 26.93], [-8.78, -0.71, 27.0], [-6.03, -0.71, 27.0], [-10.16, -3.16, 27.0], [-12.92, -9.63, 24.6], [-11.54, -2.33, 24.6], [-8.78, -2.33, 24.6], [-15.68, -9.63, 24.59], [-10.17, -1.52, 22.24], [-11.54, -8.82, 22.23], [-14.3, -8.82, 22.24], [-7.4, -1.52, 22.24], [-7.4, -3.11, 19.9], [-8.76, -0.7, 19.87], [-6.06, -0.69, 19.86], [-10.13, -3.21, 19.84], [-4.65, -1.53, 29.32], [-6.04, -8.84, 29.44], [-8.77, -8.84, 29.45], [-1.89, -1.51, 29.43], [-1.89, -3.14, 26.93], [-3.26, -0.71, 27.0], [-0.51, -0.71, 27.0], [-4.65, -3.16, 27.0], [-7.4, -9.63, 24.6], [-6.03, -2.33, 24.6], [-3.27, -2.33, 24.6], [-10.16, -9.63, 24.59], [-4.65, -1.52, 22.24], [-6.03, -8.81, 22.24], [-8.78, -8.81, 22.23], [-1.89, -1.54, 22.19], [-1.88, -3.13, 19.64], [-3.25, -0.67, 19.87], [-0.53, -0.67, 19.87], [-4.67, -3.21, 19.86], [-12.93, -6.4, 29.32], [-8.8, -3.97, 29.44], [-11.53, -3.97, 29.45], [-10.16, -6.38, 29.43], [-10.16, -8.01, 26.93], [-11.54, -5.58, 27.0], [-8.79, -5.58, 27.0], [-12.92, -8.02, 27.0], [-10.16, -4.77, 24.6], [-14.3, -7.2, 24.6], [-11.54, -7.2, 24.6], [-12.92, -4.77, 24.59], [-12.92, -6.38, 22.22], [-8.79, -3.96, 22.22], [-11.56, -3.95, 22.17], [-10.16, -6.37, 22.19], [-10.18, -8.02, 19.87], [-11.52, -5.58, 19.73], [-8.82, -5.54, 19.4], [-12.92, -8.03, 19.82], [-7.41, -6.4, 29.32], [-3.28, -3.97, 29.44], [-6.02, -3.97, 29.45], [-4.65, -6.38, 29.43], [-4.65, -8.01, 26.93], [-6.02, -5.58, 27.0], [-3.27, -5.58, 27.0], [-7.4, -8.02, 27.0], [-4.65, -4.77, 24.6], [-8.78, -7.2, 24.6], [-6.03, -7.2, 24.6], [-7.4, -4.77, 24.59], [-7.41, -6.37, 22.14], [-3.25, -3.95, 22.17], [-6.02, -3.96, 22.22], [-4.65, -6.37, 22.2], [-4.63, -8.01, 19.91], [-5.98, -5.53, 19.46], [-3.29, -5.57, 19.75], [-7.41, -8.05, 19.77]], "relaxed_positions_A": [[-9.2, -1.14, 6.55], [-11.04, -4.24, 6.59], [-9.2, -7.59, 7.08], [-11.03, -0.47, 8.47], [-9.2, -3.24, 8.51], [-11.04, -6.01, 8.59], [-11.04, -8.62, 9.94], [-11.04, -2.27, 10.43], [-9.2, -5.33, 10.49], [-9.23, -7.87, 13.21], [-9.18, -1.15, 13.35], [-11.06, -4.52, 13.82], [-11.07, -7.11, 15.13], [-12.91, -9.89, 15.36], [-9.23, -2.95, 15.31], [-9.18, -5.56, 16.62], [-10.97, -8.83, 17.17], [-11.04, -2.25, 17.29], [-5.52, -1.14, 6.55], [-7.36, -4.24, 6.59], [-5.52, -7.59, 7.08], [-7.35, -0.47, 8.47], [-5.52, -3.24, 8.51], [-7.36, -6.01, 8.59], [-7.36, -8.62, 9.94], [-7.36, -2.27, 10.43], [-5.52, -5.33, 10.49], [-5.5, -7.87, 13.21], [-5.55, -1.15, 13.36], [-7.36, -4.47, 13.76], [-7.37, -7.09, 15.05], [-3.63, -0.26, 15.2], [-5.48, -2.95, 15.32], [-5.55, -5.56, 16.63], [-7.37, -8.84, 17.04], [-7.36, -2.34, 17.23], [-1.84, -1.14, 6.55], [-3.68, -4.24, 6.59], [-12.88, -7.59, 7.08], [-3.68, -0.47, 8.47], [-1.85, -3.24, 8.51], [-3.68, -6.01, 8.59], [-14.72, -8.62, 9.94], [-3.68, -2.27, 10.43], [-12.88, -5.33, 10.49], [-12.89, -7.88, 13.26], [-1.84, -1.22, 13.29], [-3.67, -4.53, 13.83], [-14.71, -7.12, 15.14], [-11.08, -0.24, 15.21], [-1.84, -2.95, 15.36], [-12.88, -5.56, 16.78], [-14.8, -8.84, 17.2], [-3.69, -2.24, 17.29], [-10.18, -1.83, 29.46], [-11.57, -9.14, 29.58], [-14.3, -9.14, 29.59], [-7.42, -1.81, 29.57], [-7.42, -3.44, 27.07], [-8.79, -1.0, 27.13], [-6.04, -1.0, 27.13], [-10.17, -3.45, 27.14], [-12.93, -9.93, 24.73], [-11.55, -2.63, 24.73], [-8.8, -2.63, 24.73], [-15.69, -9.93, 24.73], [-10.18, -1.82, 22.35], [-11.55, -9.11, 22.36], [-14.3, -9.11, 22.36], [-7.41, -1.8, 22.36], [-7.41, -3.42, 20.04], [-8.79, -1.0, 19.94], [-6.05, -0.98, 19.96], [-10.13, -3.51, 19.97], [-4.66, -1.83, 29.46], [-6.05, -9.14, 29.58], [-8.79, -9.14, 29.59], [-1.9, -1.81, 29.57], [-1.9, -3.44, 27.07], [-3.28, -1.0, 27.13], [-0.52, -1.0, 27.13], [-4.66, -3.45, 27.14], [-7.42, -9.93, 24.73], [-6.04, -2.63, 24.73], [-3.28, -2.63, 24.73], [-10.17, -9.93, 24.73], [-4.64, -1.81, 22.35], [-6.03, -9.1, 22.36], [-8.79, -9.1, 22.35], [-1.89, -1.82, 22.3], [-1.89, -3.43, 19.68], [-3.27, -0.96, 19.94], [-0.52, -0.95, 19.96], [-4.69, -3.5, 19.97], [-12.94, -6.7, 29.46], [-8.81, -4.27, 29.58], [-11.55, -4.27, 29.59], [-10.18, -6.68, 29.57], [-10.18, -8.31, 27.07], [-11.55, -5.87, 27.13], [-8.8, -5.87, 27.13], [-12.93, -8.32, 27.14], [-10.17, -5.06, 24.73], [-14.31, -7.49, 24.73], [-11.56, -7.49, 24.73], [-12.93, -5.06, 24.73], [-12.92, -6.68, 22.35], [-8.79, -4.24, 22.36], [-11.56, -4.25, 22.28], [-10.17, -6.66, 22.32], [-10.19, -8.32, 20.02], [-11.54, -5.9, 19.8], [-8.85, -5.84, 19.45], [-12.92, -8.34, 19.93], [-7.42, -6.7, 29.46], [-3.29, -4.27, 29.58], [-6.03, -4.27, 29.59], [-4.66, -6.68, 29.57], [-4.66, -8.31, 27.07], [-6.03, -5.87, 27.13], [-3.28, -5.87, 27.13], [-7.42, -8.32, 27.14], [-4.66, -5.06, 24.73], [-8.8, -7.49, 24.73], [-6.04, -7.49, 24.73], [-7.41, -5.06, 24.73], [-7.41, -6.66, 22.19], [-3.26, -4.25, 22.29], [-6.03, -4.24, 22.36], [-4.65, -6.66, 22.34], [-4.63, -8.31, 20.03], [-5.98, -5.84, 19.44], [-3.3, -5.89, 19.88], [-7.41, -8.35, 19.76]], "largest_force_eV_per_A": 0.067}, "run_times": ["structure search with the learned potential PET-MAD and D3 (134 atoms): 191 s on 16 vCPUs (AMD EPYC).", "r²SCAN+rVV10 relaxation of a slab in our DFT code, 3 runs (54 to 134 atoms): 102 to 582 s each on 16 vCPUs (Intel Xeon).", "r²SCAN+rVV10 single point of a slab in our DFT code, 3 runs (54 to 134 atoms): 37 to 406 s each on 16 vCPUs (AMD EPYC, Intel Xeon)."]}